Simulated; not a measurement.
{"formula": "Ac2PtO4", "space_group": "Cmce", "property": "refractive index and optical absorption", "method": {"name": "r²SCAN by independent particles, moved to HSE06's gap, without excitons, local fields, phonons or spin–orbit coupling", "program": "dft", "known_error": "In our tests on 54 crystals with direct gaps over 1.2 eV, it missed the refractive index measured below the gap by 3% on average, while Abbe numbers were about a quarter too high, and absorption near the edge was often only half the measured."}, "notes": ["The onsets share the error of HSE06's gap. We have no test on such crystals, and in our tests on nine compounds of Pd, Pt or Ir without moments, none an oxide, fluoride or chloride, HSE06 missed the measured gap by 0.3 eV on average, either way."], "caution": "Some of these results are doubtful; see the notes after them.", "values": {"refractive_index_at_long_wavelengths": 2.47, "electronic_permittivity": 6.09, "refractive_index_at_589_nm": 3.28, "refractive_index_at_589_nm_by_polarisation": {"along a": 2.2, "along b": 3.7, "along c": 3.7}, "birefringence_at_long_wavelengths": 0.488, "birefringence_at_589_nm": 1.501, "abbe_number": null, "onset_of_direct_absorption_at_1_per_μm_eV": 2.17, "onset_above_band_gap_eV": 0.55, "onset_of_direct_absorption_at_10_per_μm_eV": 2.21, "direct_absorption_at_589_nm_per_μm": 0.3, "efficiency_of_an_ideal_solar_cell_0.5_μm_thick_by_direct_absorption_percent": 15.0}, "structure": {"cell": {"a": 13.671, "b": 5.817, "c": 5.816}, "sites": [["Pt", "4a", 0, 0, 0], ["Ac", "8d", 0.3478, 0, 0], ["O", "8e", 0.25, 0.2451, 0.25], ["O", "8f", 0, 0.205, 0.705]], "relaxed_in": "r²SCAN", "starting_structure": "a calculated one from the Alexandria database"}, "ground_state": {"method": "r²SCAN", "program": "dft", "energy_above_hull_meV_per_atom": 32, "magnetic_order": "none"}, "notes_on_the_results": {"notes": ["Every transition is moved up by 0.98 eV, which makes the least direct gap 1.63 eV, as in HSE06. That is also its band gap.", "The transition across r²SCAN's least direct gap, at Γ, is forbidden or nearly so: its Kane energy 2|p|²/m is under 0.01 eV. The first transition at that point whose mean Kane energy is 1 eV or more lies 2.08 eV higher.", "Direct absorption that is under 1 per μm, but can still matter in a thick piece, begins at the least direct gap of 1.63 eV.", "Some polarisation reaches 1 per μm at 2.16 eV, and at 2.56 eV all of them do, a spread of 0.40 eV. By axis, it is first reached at 2.56 eV along a, 2.17 eV along b and 2.16 eV along c.", "Up to 9 eV, the mean ε₂, smoothed by 0.1 eV, has peaks of 7.9 at 2.3 eV, 2.6 at 3.9 eV and 5.9 at 6.1 eV.", "Light of 589 nm lies above the direct gap, so the index there is the real part of a complex one, which we haven't tested and which can change fast with the wavelength. The mean index doesn't rise from 656 nm to 486, where it is 2.86 and 2.14, so it has no Abbe number.", "Sunlight (AM1.5G) offers 24.7 mA/cm² above the band gap of 1.63 eV, of which a film 500 nm thick on a mirror, with no reflection at its front, absorbs 12.4. With only the radiative loss of a perfect absorber with that gap, a film's efficiency would be 15.0%. That is as uncertain as the absorption near the edge.", "The shift exceeds the gap that it corrects, so the strength of the absorption near the edge is uncertain. If p, d or f levels of Pt form a band edge, spin–orbit coupling mixes them, which can brighten a weak or forbidden transition, though not one that parity forbids, and can shrink the spread between polarisations.", "Spin–orbit coupling, which is left out, narrows the least direct gap by 0.15 eV, and may move the onsets by as much.", "The remaining notes are on the crystal's structure and ground state.", "In our tests on compounds of Rh, Ir, Pd, Pt or Au with oxygen or a halogen, so narrow a gap in r²SCAN was typically 45 to 65% narrower than HSE06's, which may itself be too wide."]}, "run_times": {"this_property": ["HSE06 single point with band energies (14 atoms, 90 k-points, bands at 5 k-points): 55 s on 32 vCPUs (Intel Xeon).", "r²SCAN single point with independent-particle optics (14 atoms, 144 k-points, 106 empty bands, k·p interpolation between the k-points): 19 min on 16 vCPUs (Intel Xeon).", "r²SCAN single point with independent-particle optics (14 atoms, 144 k-points, 1 k-point for the optics, 78 empty bands): 3.3 min on 4 vCPUs (Intel Xeon).", "Together these used 5.8 vCPU-hours."]}}